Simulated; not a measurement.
{"formula": "Pr2MgIrO6", "space_group": "P2_1/c", "property": "Bader charges", "method": {"name": "r²SCAN, with Bader's analysis of the density", "program": "our DFT code", "known_error": "In our tests on ten compounds of lanthanides with 4f in the core, our DFT code's charge on the lanthanide was 0.03 to 0.08 e higher than VASP's, and no other element's differed by more."}, "notes": ["A Bader charge is not an oxidation state: in a salt it's usually smaller, and in an alloy it also counts how the atoms share the space.", "Our own script averages the atoms' charges, and gives any maximum of the density on a bond between two like atoms of a non-metal or metalloid to those atoms.", "The values leave out spin–orbit coupling.", "The remaining notes are on the crystal's structure and ground state.", "Pr is calculated as trivalent, with its 4f electrons held in the core, so their moment and levels are left out. Its PAW file is pslibrary's, regenerated with an added f projector that was set by agreement with VASP.", "Pr's filled 4f level can really lie above the anions' bands, and narrow the gap greatly.", "r²SCAN can choose the wrong magnetic order, or give one to a crystal that really has none."], "caution": "The crystal's structure or ground state is in some doubt; see the notes after the results.", "values": {"mean_charges_e": {"Pr": 2.21, "Mg": 1.76, "Ir": 1.69, "O": -1.31}, "mean_basin_volumes_Å3": {"Pr": 16.4, "Mg": 4.4, "Ir": 11.9, "O": 12.3}}, "structure": {"cell": {"a": 5.521, "b": 5.704, "c": 9.592, "beta": 125.47}, "sites": [["Pr", "4e", 0.2641, 0.0548, 0.7485], ["Mg", "2a", 0, 0, 0], ["Ir", "2d", 0.5, 0, 0.5], ["O", "4e", 0.1654, 0.0213, 0.2529], ["O", "4e", 0.253, 0.7084, 0.0489], ["O", "4e", 0.3468, 0.2124, 0.0459]], "relaxed_in": "r²SCAN", "starting_structure": "a calculated one from the Materials Project"}, "ground_state": {"method": "r²SCAN", "program": "our DFT code", "energy_above_hull_meV_per_atom": 0, "magnetic_order_without_4f_moments": "ferromagnetic", "kind_of_order_is_decided_in_this_method": false}, "notes_on_the_results": {"notes": ["The remaining notes are on the crystal's structure and ground state.", "The magnetic order is undecided, since the lowest states are too close to rank with confidence.", "The gap depends on the order: in r²SCAN and on the same k-points, another state, with opposed spins and no net moment, has a gap that is 0.17 eV wider.", "Without a U, the gap in r²SCAN of a compound with moments on an open d shell can be several times too narrow.", "The ground state leaves out spin–orbit coupling, which is strong on Ir, and can change or remove the moments, and with them the order and any gap.", "A further run with spin–orbit coupling ended with markedly other moments than the ground state's, which may or may not be the coupling's doing."]}, "run_times": {"this_property": ["Our DFT code, r²SCAN single point with Bader charges (20 atoms, 160 k-points, spin-polarised): 32 s on 16 vCPUs (AMD EPYC)."]}}